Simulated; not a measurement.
{"formula": "Rb3NaOs2O8", "space_group": "P-3m1", "property": "band gap", "method": {"name": "HSE06, without phonons or spin–orbit coupling", "program": "dft", "known_error": "In our one test on a magnet of a 4d or 5d metal HSE06's gap was about 2 eV wider than the measured one, and in 44 magnetic insulators of 3d metals it missed by 0.7 eV on average."}, "notes": ["Whether the gap is direct is judged in the zone of the magnetic cell, which is twice as large as the crystal's primitive cell and folds its bands.", "Spin–orbit coupling, which is left out, may change this gap.", "An atomic sphere holds only a third to three quarters of a 4d or 5d ion's spin.", "The remaining notes are on the crystal's structure and ground state.", "The magnetic orders were compared without spin–orbit coupling, which is strong on Os, and can change which is lowest.", "r²SCAN can choose the wrong magnetic order, or give one to a crystal that really has none."], "values": {"band_gap_eV": 2.45, "gap_type": "indirect", "least_direct_gap_eV": 2.53, "band_gap_with_spin_orbit_eV": null, "sizes_of_the_largest_moments_within_atomic_spheres_μB": {"Os": 0.69, "O": 0.18}}, "structure": {"cell": {"a": 6.072, "c": 7.948}, "sites": [["Rb", "1a", 0, 0, 0], ["Rb", "2d", "1/3", "2/3", 0.3501], ["Na", "1b", 0, 0, 0.5], ["Os", "2d", "1/3", "2/3", 0.7863], ["O", "2d", "1/3", "2/3", 0.0085], ["O", "6i", 0.1768, 0.8232, 0.6938]], "relaxed_in": "r²SCAN", "starting_structure": "a calculated one, made by putting other elements into a structure from the Materials Project or the Crystallography Open Database and relaxing it with the learned potential PET-OMat"}, "ground_state": {"method": "r²SCAN", "program": "dft", "energy_above_hull_meV_per_atom": 53, "band_gap_eV": 1.25, "band_gap_with_spin_orbit_eV": 1.12, "magnetic_order": "antiferromagnetic"}, "notes_on_the_results": {"notes": ["HSE06 with spin–orbit coupling isn't set up here for magnets. The change that the coupling makes in r²SCAN would leave a gap of 2.32 eV, but what it does to this partly filled shell there needn't hold in HSE06."]}, "run_times": {"this_property": ["HSE06 single point with band energies (28 atoms, 18 k-points, bands at 8 k-points, spin-polarised): 2.7 min on 16 vCPUs (Intel Xeon)."]}}